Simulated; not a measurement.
{"formula": "KMgAs", "space_group": "P4/nmm", "property": "lattice thermal conductivity", "of": {"temperature_K": 300}, "method": {"name": "the phonons' Boltzmann equation with three-phonon, four-phonon and isotope scattering, and wave-like tunnelling between branches, on forces from r²SCAN+rVV10", "program": "The DFT code, phono3py 4.13 and FourPhonon 1.3, with our own scripts for the force constants", "known_error": "In our test of r²SCAN near 300 K on 44 crystals that are bonded in three dimensions, it lay typically 13% above single crystals' measured values and 50% above polycrystals', and one in ten was off by a factor of 2."}, "notes": ["The crystal is taken as perfectly ordered, and any mixing of its elements on one kind of site, as in a solid solution, would usually lower the conductivity, and greatly if their masses differ widely.", "The conductivity is a mean over directions, for the perfect lattice as it is at 0 K, whether or not that survives to this temperature.", "The force constants were fitted to the forces in 108 randomly displaced supercells, with Born charges found by perturbation theory with r²SCAN.", "The strongest bonds set the cubic forces' share, which says little of a loosely held atom.", "The carriers' medians are weighted by the heat that each mode carries, and that of the free path needn't be the product of the other two. These medians follow whichever modes still carry the heat, so more scattering can raise them.", "The carriers' speed along a direction is only its part that way, and the figures that name no direction are of the mean.", "Branches are counted from the lowest at each wavevector.", "The phonons' mesh has 2,025 wavevectors, and a listed mode's share of the heat is that of all its equivalent wavevectors together. The modes nearest Γ also stand for the longer waves that the mesh misses, so their shares, and those of the lowest frequencies, depend on the mesh.", "Tunnelling between branches is in the conductivity, and is left out of the shares of the heat and of the medians.", "The grains' walls are taken to scatter every phonon. The values by axis within one grain have the bulk crystal's tunnelling.", "Wavevectors q are in the reciprocal axes of the conventional cell.", "The remaining notes are on the crystal's structure and ground state.", "The gap in r²SCAN+rVV10 is typically 20 to 30% too narrow, by our tests."], "caution": "Some of these results are doubtful; see the notes after them.", "structure": {"origin_choice": 2, "cell": {"a": 4.531, "c": 7.699}, "sites": [["K", "2c", 0.25, 0.25, 0.3595], ["Mg", "2a", 0.75, 0.25, 0], ["As", "2c", 0.25, 0.25, 0.8081]], "relaxed_in": "r²SCAN+rVV10", "starting_structure": "a calculated one from the Materials Project"}, "values": {"conductivity_W_per_m_K": 4.9, "conductivity_by_axis_W_per_m_K": {"a": 6.3, "b": 6.3, "c": 2.2}, "isotopically_pure_conductivity_W_per_m_K": 5.0, "conductivity_in_100_nm_grains_W_per_m_K": 3.6, "conductivity_by_axis_within_one_100_nm_grain_W_per_m_K": {"a": 4.7, "b": 4.7, "c": 1.6}, "frequency_below_which_heat_is_carried_in_100_nm_grains_cm-1": {"50%": 79, "90%": 221}, "percent_of_heat_by_the_lowest_three_branches_in_100_nm_grains": 66, "lattice_thermal_diffusivity_mm2_per_s": 3.3, "isochoric_heat_capacity_MJ_per_m3_K": 1.48, "heat_carriers": {"median_free_path_nm": 24, "median_speed_km_per_s": 2.5, "median_lifetime_ps": 9.1, "percent_of_heat_capacity_that_carries_half_the_heat": 3.1}, "heat_carriers_along_the_best_direction": {"median_speed_km_per_s": 2.0, "median_lifetime_ps": 9.2, "percent_of_heat_capacity_that_carries_half_the_heat": 1.9}, "heat_carriers_along_the_worst_direction": {"median_speed_km_per_s": 1.2, "median_lifetime_ps": 8.2, "percent_of_heat_capacity_that_carries_half_the_heat": 1.4}, "frequency_below_which_heat_is_carried_cm-1": {"50%": 68, "90%": 150}, "percent_of_heat_by_frequency_cm-1": {"0 to 25": 13, "25 to 50": 20, "50 to 75": 23, "75 to 100": 19, "100 to 125": 10, "125 to 150": 5, "150 to 175": 1, "175 to 200": 0, "200 to 225": 2, "225 to 250": 3, "over 250": 4}, "percent_of_heat_by_branch": {"1": 26, "2": 24, "3": 24, "4": 2, "5": 2, "6": 2, "7 to 18": 19}, "modes_that_carry_the_most_heat": [{"branch": 3, "at": "q = (1/15, 0, 0)", "equivalent_wavevectors": 4, "frequency_cm-1": 25, "speed_km_per_s": 5.0, "lifetime_ps": 71, "percent_of_heat": 3.5}, {"branch": 3, "at": "q = (1/15, 0, 1/9)", "equivalent_wavevectors": 8, "frequency_cm-1": 29, "speed_km_per_s": 4.5, "lifetime_ps": 31, "percent_of_heat": 2.1}, {"branch": 2, "at": "q = (1/15, 1/15, 0)", "equivalent_wavevectors": 4, "frequency_cm-1": 23, "speed_km_per_s": 3.3, "lifetime_ps": 110, "percent_of_heat": 2.0}, {"branch": 2, "at": "q = (1/15, 1/15, 1/9)", "equivalent_wavevectors": 8, "frequency_cm-1": 26, "speed_km_per_s": 3.1, "lifetime_ps": 61, "percent_of_heat": 1.8}, {"branch": 1, "at": "q = (1/15, 0, 1/9)", "equivalent_wavevectors": 8, "frequency_cm-1": 18, "speed_km_per_s": 2.6, "lifetime_ps": 61, "percent_of_heat": 1.4}, {"branch": 3, "at": "q = (2/15, 1/15, 1/9)", "equivalent_wavevectors": 16, "frequency_cm-1": 55, "speed_km_per_s": 4.4, "lifetime_ps": 11, "percent_of_heat": 1.1}, {"branch": 2, "at": "q = (1/15, 0, 1/9)", "equivalent_wavevectors": 8, "frequency_cm-1": 19, "speed_km_per_s": 2.9, "lifetime_ps": 37, "percent_of_heat": 1.1}, {"branch": 1, "at": "q = (1/15, 0, 0)", "equivalent_wavevectors": 4, "frequency_cm-1": 11, "speed_km_per_s": 2.3, "lifetime_ps": 97, "percent_of_heat": 1.0}], "heat_capacity_weighted_anharmonic_linewidth_percent_of_frequency": 1.3, "cubic_forces_at_classical_thermal_displacements_percent_of_harmonic": 19, "four_phonon_percent_of_heat_carrying_phonons_scattering": 11, "tunnelling_percent_of_conductivity": 2}, "ground_state": {"method": "r²SCAN+rVV10", "program": "dft", "energy_above_hull_meV_per_atom": 0, "magnetic_order": "none"}, "notes_on_the_results": {"notes": ["The conductivity would be 16% higher without four-phonon scattering, and 4% lower in the relaxation-time approximation.", "Our own correction for the longest sound waves, which phono3py's mesh samples poorly, gives 7% of the conductivity.", "By the fitted force constants, the lowest optical mode at Γ is 104 cm⁻¹, moving the atoms mostly perpendicular to c, with 84% of its kinetic energy on K and 16% on As; and the lowest mode of the waves that double the cell, at Z, is 33 cm⁻¹, moving the atoms mostly perpendicular to c, with 63% of its kinetic energy on As, 20% on Mg and 16% on K. Under 40 cm⁻¹ the fit can be off by tens of cm⁻¹, and can hide a weak instability.", "A separate calculation of its harmonic spectrum, by frozen waves, found no imaginary mode at its own wavevectors."]}, "run_times": {"this_property": ["Drawing of randomly displaced supercells: 1 s on 4 vCPUs (AMD EPYC).", "r²SCAN+rVV10 single point, 58 runs: from 7 s (30 atoms, 2×2×2 k-mesh) to 24 s (30 atoms, 3×3×3 k-mesh) on 16 vCPUs, summing to 9.7 min.", "r²SCAN+rVV10 single point, 54 runs: from 10 s (18 atoms, 12 k-points) to 26 s (24 atoms, 12 k-points) on 4 vCPUs (AMD EPYC), summing to 16 min.", "r²SCAN DFPT permittivity and Born charges with their ground state (6 atoms, 100 k-points, further k-points of its own for the field's response): 43 s on 4 vCPUs (AMD EPYC).", "phono3py and FourPhonon, phonon Boltzmann transport with three-phonon scattering and randomly sampled four-phonon processes, after a fit of force constants to given forces (6 atoms, 2,025 three-phonon q-points): 3.2 min on 16 vCPUs (AMD EPYC).", "Together these used 4.5 vCPU-hours."]}}